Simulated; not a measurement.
{"formula": "AgGaSe2", "space_group": "I-42d", "property": "point defect", "of": {"defect": "Ga vacancy"}, "method": {"name": "HSE06 supercell at one k-point, with the atoms held where r²SCAN left them after a search in PBEsol, and corrected for its size", "program": "VASP 6.6.1, with our DFT code for the band gap and the permittivities, and pydefect 0.10.1 for the correction", "known_error": "This sort of defect wasn't checked systematically, but donors' levels deeper than 0.1 eV were 0.3 eV from measured ones on average, and anion vacancies' 0.5 eV."}, "notes": ["The remaining notes are on the crystal's structure and ground state.", "r²SCAN puts Cu's and Ag's filled d levels too high, so such a compound's gap is typically 0.6 to 1.1 eV too narrow, and can close."], "caution": "Some of these results are doubtful; see the notes after them.", "structure": {"cell": {"a": 6.016, "c": 10.995}, "sites": [["Ag", "4a", 0, 0, 0], ["Ga", "4b", 0, 0, 0.5], ["Se", "8d", 0.2823, 0.25, 0.125]], "relaxed_in": "r²SCAN", "starting_structure": "a measured one from the Crystallography Open Database"}, "values": {"host_band_gap_eV": 1.4, "stable_charges": [2, 1, -2, -3], "further_charges_may_be_stable": true, "transition_levels": [{"charges": "+2/+1", "above_valence_band_eV": 0.23, "below_conduction_band_eV": 1.17}, {"charges": "+1/-2", "above_valence_band_eV": 0.57, "below_conduction_band_eV": 0.83}, {"charges": "-2/-3", "above_valence_band_eV": 1.11, "below_conduction_band_eV": 0.29}]}, "ground_state": {"method": "r²SCAN", "program": "our DFT code", "energy_above_hull_meV_per_atom": 0, "magnetic_order": "none"}, "notes_on_the_results": {"notes": ["Charges from +3 to −3 were calculated, in a supercell of 48 atoms whose images lie 11.0 Å apart. There, at one mean-value k-point, away from Γ, VASP relaxed 40 defect structures with PBEsol, and then, with r²SCAN, the best at each charge that the defect held. A relaxation stops, often at its first step in the second functional, once it is predicted to gain under 4 meV more in the first or 8 meV in the second, and that gain is counted. One that runs out of steps may have up to 50 meV left. The size correction (after Kumagai and Oba) uses a static permittivity of 10.6.", "VASP then ran HSE06 on eight of the defect's structures and on the perfect cell, with the atoms held. Those are the states that were stable in r²SCAN or might become so, and the hybrid hasn't tested any other charge. The valence-band top is the perfect cell's highest level, moved by r²SCAN's step from its k-point to the true top, and the gap of 1.4 eV is HSE06's by our DFT code.", "As the Fermi level rises through the gap, the defect's charge goes from +2 to +1, then −2, then −3. (+2/+1) lies 0.23 eV above the valence-band top and 1.17 eV below the conduction-band bottom. (+1/−2) lies 0.57 eV above the valence-band top and 0.83 eV below the conduction-band bottom. It takes more than one electron at once (negative U), and there the charge 0 lies 0.22 eV higher and −1 lies 0.00 eV higher. (−2/−3) lies 1.11 eV above the valence-band top and 0.29 eV below the conduction-band bottom.", "Counting from the valence-band top, the study from r²SCAN's energies, in the same gap, has (+2/−1) at 0.17 eV; (−1/−2) at 0.77 eV; (−2/−3) at 1.22 eV.", "At a charge of −3, its 4 nearest Se (at first 2.42 Å away) move about 0.2 Å inwards. At a charge of −2, with one unpaired electron and 46% of the atoms' spin on two Se, its 4 nearest Se (at first 2.42 Å away) move about 0.2 Å inwards. At a charge of +1, one Se atom nearby moves 3.0 Å, into the empty site, and then has 3 Se at 2.50 to 2.61 Å. At a charge of +2, with one unpaired electron and 79% of the atoms' spin on four Se, one Se atom nearby moves 2.7 Å, into the empty site, and then has 3 Se at 2.49 to 2.53 Å.", "At a charge of 0 and −1 at least one starting structure didn't settle, or rearranged the whole cell, and is left out. At a charge of −1 or above, the vacancy's holes can bond the anions around it in many ways. So further starting structures brought those anions together, or moved one towards the empty site. The most promising new structures, if any, were also relaxed in r²SCAN, and count where it finds them clearly lower. A still lower one isn't ruled out. That near the valence-band top, and at so high a charge, (+2/+1) may not lie in the gap at all, given the error of the correction for the cell's size. That near the conduction-band bottom, and at so high a charge, (−2/−3) may not lie in the gap at all, given the error of the correction for the cell's size.", "At a charge of +1 and +2 it has in effect become Se on Ga's site beside a vacancy of Se. No barrier to that change was calculated, so a plain vacancy may persist, with other levels. Only the nearest neighbours are listed, so longer bonds may be left out.", "The study in r²SCAN has these doubts, which the hybrid hasn't tested. With the Fermi level at the conduction-band bottom, Ag on Ga's site and a distant vacancy of Ag together cost 0.8 eV less, so there this vacancy may turn into such a pair."]}, "run_times": {"this_property": ["Our DFT code, r²SCAN single point (8 atoms, 75 k-points): 5 s on 4 vCPUs (Intel Xeon 6975P-C).", "Our DFT code, HSE06 single point with band energies (8 atoms, 75 k-points, bands at 2 k-points): 47 s on 16 vCPUs (AMD EPYC).", "Our DFT code, r²SCAN single point with band energies (8 atoms, 5×5×5 k-mesh, bands at 4 k-points): 12 s on 4 vCPUs (AMD EPYC).", "Our DFT code, r²SCAN DFPT Γ-point phonons, permittivity and Born charges with their ground state (8 atoms, 5×5×5 k-mesh, further k-points of its own for the field's response): 45 s on 16 vCPUs (AMD EPYC).", "pydefect, finite-size charge corrections, 56 runs: 2 to 4 s each on 4 vCPUs, summing to 2.2 min.", "Its runs, timed or not, include those on the perfect crystal, and the semilocal search for the defect's structures."]}}